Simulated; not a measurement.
{"step": "MoO2F2* → MoO2F* + F*", "face": "Mo(111)", "about": "Part of a network of reactions for the thermal atomic layer deposition of Mo on itself. The slab was cut from the crystal at rev-vdW-DF2's lattice (a = 3.149 Å), and is 9.7 Å thick, with its lowest 50% of atoms held. In rev-vdW-DF2 its surface energy is 8% above that of the lowest face that was tried, (110). In rev-vdW-DF2's tests of this slab with Cl, CO and an adatom, a finer k-mesh than the energies' moved an energy of adsorption by up to 0.03 eV (1.5%), a wider cell (where the site was the same) by 0.010 eV (0.6%), and more held layers by 0.06 eV (3.7%), where the percentages are of those energies' mean size.", "method": "Plane-wave PAW DFT in our DFT code. rev-vdW-DF2 made the structures and vibrations, from starts that learned potentials proposed, and r²SCAN+rVV10, optB88-vdW and RPBE are single points on those structures. optB88-vdW is close kin to rev-vdW-DF2, so their agreement shows little, and RPBE has no dispersion, so it binds large fragments too weakly. A star marks what is adsorbed. Each fragment is alone in its cell on a clean face, where a film that grows is crowded and rough. Energies are electronic, with no zero-point energy unless they say so. The slab is Mo84, with its lowest 42 atoms held, in a cell of 1.20 nm² by 25 Å, with a dipole correction. Its k-mesh is 2×2 shifted for structures and 3×3 shifted for energies, which are extrapolated from a Gaussian smearing of 0.2 eV. Each energy had a search for lower electronic states. rev-vdW-DF2's also tested for a magnet, and the other methods have spin only where it found one. Wavenumbers are with the slab held still, so by the reduced mass the stretch of a bond to one of its atoms is too low, by up to about half where that atom is much the lighter. Reactants and products are each at their lowest found, and apart, from runs that aren't among those timed here. For a metal complex that any cycle doses, a whole silane, H2, O2, O3 and N2O, that is only among the forms in which it lands from the gas. Free molecules and solids were relaxed in rev-vdW-DF2 too, in cells and meshes of their own, and each method has one cutoff for them and the slab. Atoms count as bonded within 1.22 times the sum of their covalent radii plus 0.1 Å, and hollows of different stacking aren't told apart.", "search": "The learned potential PET-MAD began 18 scans and 40 guesses with the bonds half made, and refined the lowest, which it also tried at 24 other places. Another learned potential climbed from 32 copies of the lowest tops. A second search began from a low pose of MoO2F2* that DFT had relaxed, and DFT also tried pulling that apart. DFT tried 4 of the lowest paths, and a lower one may exist. Moves between sites and conformers are taken to be faster than the step. One calculator jumped between all these structures, which is the likely cause of any warning on its trajectory's energy.", "known_errors": ["Against 15 barriers of small molecules on Ru, Rh, Ir and NiAl, derived from measurements (three are those of functionals that match molecular beams, one of them RPBE), the mean absolute error was 0.41 eV (46% of the mean size) in rev-vdW-DF2, 0.50 (55%) in r²SCAN+rVV10, 0.35 (39%) in optB88-vdW and 0.16 (18%) in RPBE. On average rev-vdW-DF2 put the 7 from the gas 0.56 eV (77%) too low, the 5 splittings on the surface 0.29 eV (31%) too low and the 3 recombinations 0.28 eV (22%) too high. In rev-vdW-DF2, 29 differences between them of over 0.2 eV (0.87 on average) were 58% off, and 86% had the right sign. So rev-vdW-DF2 missed our pass mark (0.2 eV and 25%, with differences under 50% off and 85% right in sign). RPBE met it. Trends between faces are barely tested. No measured case had a halogen, a precursor or a large ligand, or was on Mo or a silicide.", "In all 26 whole reactions that were checked against tabulated enthalpies (of metal halides, carbonyls and RuO₄), all four methods put the way from the gaseous precursor to the film too far uphill, by a mean 1.6 to 1.9 eV a molecule (47% to 57% of the mean size). Their spread doesn't show this error, and how it's shared among the steps is unknown.", "A random 162 steps were searched again on PET-MAD alone, about three times as hard and from another seed. In rev-vdW-DF2 its top was over 0.1 eV lower (about 14% of a typical barrier) in 24, and that much higher in 11. Only 10 of the lower ones were converged saddles that lead to the products, and those were at most 0.5 eV lower.", "As a test of the program alone, VASP made r²SCAN+rVV10 single points on the same structures for 1099 steps of smaller fragments without spin. Its barriers differed from our DFT code's by a mean 0.004 eV (0.6% of their mean size), and by at most 0.03."], "outcome": "On the lowest proposed path DFT found no saddle, and its start relaxed straight to the products. The top is no stationary point: DFT relaxed it with its reacting coordinates held where PET-MAD's path was highest, and with springs on any other bond within the adsorbate that was about to part.", "top_above_the_reactants_eV": {"optB88-vdW": 0.25}, "top_above_the_free_molecule_eV": {"r²SCAN+rVV10": -5.95, "optB88-vdW": -5.21, "RPBE": -3.59, "signs": "agree"}, "reaction_energy_eV": {"rev-vdW-DF2": -0.37, "r²SCAN+rVV10": -0.31, "optB88-vdW": -0.38, "RPBE": -0.56, "range": "0.25 eV, 62% of their mean size (0.07 eV without RPBE)", "signs": "agree"}, "rates": {"about": "By transition-state theory, at kT/h over the highest in free energy of the top and the two sides, with no tunnelling, diffusion or count of equivalent paths. Where two fragments meet, a constant is per site, and is to be multiplied by both coverages. The adsorbate's atoms vibrate harmonically on a rigid slab, with imaginary modes and those under 50 cm⁻¹ raised to that, which understates the entropy of what is loosely bound.", "°C": [200, 300, 400], "forward": {"rev-vdW-DF2_zero_point_change_to_the_top_eV": -0.02, "rev-vdW-DF2_prefactor_over_the_top_at_300_°C_per_s": "5.9e+12", "log10_rate_constant_per_s": {"rev-vdW-DF2": [10.2, 10.7, 11.0], "r²SCAN+rVV10": [10.2, 10.7, 11.0], "optB88-vdW": [10.3, 10.8, 11.1], "RPBE": [10.2, 10.7, 11.0], "range": [0.1, 0.1, 0.1], "range_without_RPBE": [0.1, 0.1, 0.1]}}, "backward": {"rev-vdW-DF2_zero_point_change_to_the_top_eV": -0.01, "rev-vdW-DF2_prefactor_over_the_top_at_300_°C_per_s": "1.7e+12", "log10_rate_constant_per_s": {"rev-vdW-DF2": [5.6, 6.8, 7.6], "r²SCAN+rVV10": [6.3, 7.3, 8.1], "optB88-vdW": [5.6, 6.8, 7.6], "RPBE": [3.6, 5.1, 6.2], "range": [2.7, 2.2, 1.9], "range_without_RPBE": [0.7, 0.5, 0.5]}}, "from_the_gas": {"about": "Of an ideal gas that is trapped at every collision, and then either leaves or takes this step, on 15 sites a nm².", "collisions_per_site_and_s_at_10_Pa": [6300.0, 5700.0, 5300.0], "log10_chance_per_collision": {"rev-vdW-DF2": [0.0, 0.0, 0.0], "r²SCAN+rVV10": [0.0, 0.0, 0.0], "optB88-vdW": [0.0, 0.0, 0.0], "RPBE": [0.0, 0.0, 0.0], "range": [0.0, 0.0, 0.0], "range_without_RPBE": [0.0, 0.0, 0.0]}}}, "in_rev-vdW-DF2": {"apart": {"MoO2F2*": "Mo to 7 Mo; F to 1 Mo (×2); O to 2 Mo (×2)", "MoO2F*": "Mo to 7 Mo; F to 1 Mo; O to 2 Mo (×2)", "F*": "F to 1 Mo"}, "along_the_path": {"top": {"eV_against_the_top_on_the_structures_mesh": 0.0, "parting_Mo1–F3_Å": 2.59, "bonded": "Mo to 7 Mo; F to 1 Mo; F to 2 Mo; O to 2 Mo (×2)"}, "after": {"eV_against_the_top_on_the_structures_mesh": -0.52, "parting_Mo1–F3_Å": 3.82, "bonded": "Mo to 7 Mo; F to 1 Mo; F to 2 Mo; O to 2 Mo (×2)"}}, "at_the_top": {"bonds_to_the_slab_Å": {"Mo1–Mo(s)": [2.48, 2.69, 2.82, 2.86, 2.95, 2.95, 3.2], "F2–Mo(s)": [2.03], "F3–Mo(s)": [2.18, 2.27], "O4–Mo(s)": [2.02, 2.13], "O5–Mo(s)": [2.05, 2.11]}, "own_bonds_Å": {"Mo1–F2": 2.19, "Mo1–O4": 2.01, "Mo1–O5": 1.99}, "bader_charge_e": -2.46, "bader_charges_e": {"Mo1": 1.07, "F2": -0.67, "F3": -0.73, "O4": -1.07, "O5": -1.06}, "work_function_eV": {"clean": 4.27, "with_it": 4.71}, "d_band_centre_of_the_bonded_atoms_when_clean_eV": -0.17, "wavenumbers_cm-1": "51i 129 138 169 178 209 234 290 335 348 415 422 442 538 552", "structure_Å": "Mo1 0.00 0.00 0.93; F2 -1.21 -1.44 2.06; F3 1.00 2.33 1.45; O4 1.42 -1.38 1.25; O5 -1.57 1.18 1.26; Mo(s) 0.11 0.13 -1.54; Mo(s) 1.85 2.10 -0.64; Mo(s) -2.44 0.66 -0.59; Mo(s) 0.97 -2.32 -0.60; Mo(s) -0.68 2.60 0.08; Mo(s) 2.70 -0.35 0.08; Mo(s) -1.67 -1.96 0.16"}}, "notes": ["Another path has a saddle in rev-vdW-DF2, at +0.19 eV from this top."], "run_times": ["a search for a fragment's poses with the learned potential PET-MAD (89 atoms): 1,261 s on 16 vCPUs (Intel Xeon).", "a search for a step's saddles with the learned potential PET-MAD, 2 runs (89 atoms): 768 to 1,215 s each on 16 vCPUs (AMD EPYC, Intel Xeon).", "rev-vdW-DF2 search for a saddle and its ends in our DFT code, with the learned potential PET-MAD choosing the steps, 4 runs (89 atoms): 928 to 4,088 s each on 16 vCPUs (AMD EPYC, Intel Xeon).", "rev-vdW-DF2 relaxation of a slab in our DFT code (84 atoms): 71 s on 16 vCPUs (Intel Xeon).", "rev-vdW-DF2 single point on a slab in our DFT code, with a search for lower electronic states, 3 runs (84 to 89 atoms): 55 to 929 s each on 16 vCPUs (AMD EPYC, Intel Xeon).", "r²SCAN+rVV10 single point on a slab in our DFT code, with a search for lower electronic states, 2 runs (84 to 89 atoms): 183 to 363 s each on 16 vCPUs (AMD EPYC).", "optB88-vdW single point on a slab in our DFT code, with a search for lower electronic states, 2 runs (84 to 89 atoms): 74 to 81 s each on 16 vCPUs (AMD EPYC, Intel Xeon).", "RPBE single point on a slab in our DFT code, with a search for lower electronic states, 2 runs (84 to 89 atoms): 118 to 168 s each on 16 vCPUs (Intel Xeon).", "searches for saddles and their ends with a learned potential, and not DFT (89 atoms): 36 s on one shared H100.", "rev-vdW-DF2 force constants of an adsorbate by finite differences in our DFT code (89 atoms): 1,182 s on 16 vCPUs (AMD EPYC)."]}